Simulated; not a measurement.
{"formula": "Ba3Si2As4", "space_group": "C2/c", "property": "point defect", "of": {"defect": "P on As's site", "site": ["As", "8f", 0.2455, 0.198, 0.2945]}, "method": {"name": "HSE06 supercell at one k-point, with the atoms held where r²SCAN+rVV10 left them after a search in PBEsol, and corrected for its size", "program": "VASP 6.6.1, with our DFT code for the band gap and the permittivities, and pydefect 0.10.1 for the correction", "known_error": "This sort of defect wasn't checked systematically, but donors' levels deeper than 0.1 eV were 0.3 eV from measured ones on average, and anion vacancies' 0.5 eV; it binds localised holes less deeply than our study in r²SCAN, by up to 2 eV in the widest gaps."}, "notes": ["Charges from +2 to −2 were calculated, in a supercell of 54 atoms whose images lie 10.9 Å apart. There, at one mean-value k-point, away from Γ, VASP relaxed 16 defect structures with PBEsol, and then, with r²SCAN+rVV10, the best at each charge that the defect held. A relaxation stops, often at its first step in the second functional, once it is predicted to gain under 4 meV more in the first or 8 meV in the second, and that gain is counted. One that runs out of steps may have up to 50 meV left. The size correction (after Kumagai and Oba) uses a static permittivity of 16 to 21 by axis. Of two sites it is on the one that is lowest at a charge of 0, by 0.03 eV in PBEsol. Its other charges were started only there, and on another site its levels may differ.", "An electron that might trap itself beside it wasn't sought. Only the nearest neighbours are listed, so longer bonds may be left out."], "caution": "The crystal's structure or ground state is in some doubt; see the notes after the results.", "values": {"host_band_gap_eV": 1.32, "stable_charges": [0], "transition_levels": []}, "structure": {"cell": {"a": 9.566, "b": 17.481, "c": 7.718, "beta": 122.58}, "sites": [["Ba", "4e", 0, 0.0565, 0.25], ["Ba", "4e", 0, 0.5659, 0.25], ["Ba", "4e", 0, 0.8097, 0.25], ["Si", "8f", 0.148, 0.3186, 0.3435], ["As", "8f", 0.2394, 0.4276, 0.2545], ["As", "8f", 0.2455, 0.198, 0.2945]], "relaxed_in": "r²SCAN+rVV10", "starting_structure": "a measured one from the Crystallography Open Database"}, "ground_state": {"method": "r²SCAN+rVV10", "program": "our DFT code", "energy_above_hull_meV_per_atom": 0, "magnetic_order": "none"}, "notes_on_the_results": {"notes": ["VASP then ran HSE06 on two of the defect's structures and on the perfect cell, with the atoms held. Those are the states that were stable in r²SCAN or might become so, and the hybrid hasn't tested any other charge. The valence-band top is the perfect cell's highest level, moved by r²SCAN's step from its k-point to the true top, and the gap of 1.3 eV is HSE06's by our DFT code.", "The defect is neutral at every Fermi level, with no level found in the gap. No positive state was found to be stable in the gap (though the crossing (+1/0) lies only 0.10 eV inside the valence band). No negative state was found to be stable in the gap.", "Counting from the valence-band top, the study from r²SCAN+rVV10's energies, in the same gap, has (+1/0) at 0.01 eV. That study's energy at a charge of +1 isn't plain r²SCAN's, whose self-interaction tends to spread a carrier. The trapped hole's energy is taken from its orbital, as calculated in the same structure without that carrier.", "At a charge of 0, it has 2 Si at 2.31 Å, where As had 2 Si at 2.42 Å.", "The remaining notes are on the crystal's structure and ground state.", "At its size, the gap in r²SCAN+rVV10 is typically 20 to 40% too narrow, by our tests, and can be under half the real one."]}, "run_times": {"this_property": ["Our DFT code, r²SCAN single point (18 atoms, 3×3×3 k-mesh): 14 s on 4 vCPUs (AMD EPYC).", "Our DFT code, r²SCAN single point (18 atoms, 80 k-points): 10 s on 16 vCPUs (AMD EPYC).", "Our DFT code, r²SCAN single point with band energies, 4 runs (18 atoms, 3×3×3 k-mesh): from 8 s (bands at 15 k-points) to 19 s (bands at 71 k-points) on 16 vCPUs (AMD EPYC), summing to 46 s.", "Our DFT code, r²SCAN single point with band energies (18 atoms, 36 k-points, bands at 4 k-points): 11 s on 4 vCPUs (AMD EPYC 9R45).", "Our DFT code, HSE06 single point with band energies (18 atoms, 36 k-points, bands at 4 k-points): 2.5 min on 32 vCPUs (AMD EPYC).", "Our DFT code, r²SCAN DFPT Γ-point phonons, permittivity and Born charges with their ground state (18 atoms, 48 k-points, further k-points of its own for the field's response): 9 s on one H100 GPU.", "pydefect, finite-size charge corrections, 22 runs: 2 to 3 s each on 4 vCPUs (AMD EPYC), summing to 48 s.", "Its runs, timed or not, include those on the perfect crystal, and the semilocal search for the defect's structures."]}}